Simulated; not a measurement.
{"formula": "VWFe4", "space_group": "P-3m1", "property": "relaxed structure and formation energy", "method": {"name": "r²SCAN", "program": "dft", "known_error": "On magnetic metals in our tests, it missed measured formation enthalpies by 0.08 eV per atom and volumes by 2% on average. Its competing phases and elements may have used any of our builds. Put on one zero, their energies agreed within 0.13 meV per atom in nine of ten, but about one magnetic run in fifty ended in another state."}, "notes": ["The values with spin–orbit coupling rest on a further run, with no atom moved and the spins started along c. All the others leave it out.", "The hull is built from a list of measured and predicted phases of these elements, in the same method. Most of those were relaxed by a learned potential and then loosely by DFT, which in a few left the potential's cell as it was.", "In our tests the cohesive energies of 22 transition metals missed by 0.4 eV per atom on average, and a compound carries its elements' errors in proportion.", "The states at the Fermi level are averaged over about 0.1 eV.", "A label such as Fe1 counts that element's sites, in the structure's order.", "The formation energy is relative to bcc V, bcc W and ferromagnetic bcc Fe.", "Our list of phases has no other structure of this formula, so none was compared.", "r²SCAN puts the magnetic metals Cr, Fe and Co too low in energy beside many of their compounds, so one that has been made can seem unstable, most of all where that element is among its competing phases. In our tests, the formation energies of CoSb, Co₂P, Zr₂Co, HfCo₂, FeGe, FeSi and Cr₃Si lay about 0.1 to 0.2 eV per atom above measured ones, but those of Pt's alloys with Cr or Fe (CrPt₃, FePt, FePt₃ and Fe₃Pt) lay about as far below.", "r²SCAN can give a metal moments that are too large, or that the real one lacks, and can choose the wrong order."], "values": {"formation_energy_eV_per_atom": 0.105, "energy_above_hull_meV_per_atom": 192, "cohesive_energy_eV_per_atom": 5.11, "band_gap_eV": 0.0, "states_at_fermi_level_per_eV_per_atom": 0.97, "unenhanced_sommerfeld_coefficient_mJ_per_K2_per_mol_of_atoms": 2.29, "density_g_per_cm3": 9.93, "volume_Å3_per_atom": 12.77, "magnetic_order": "ferrimagnetic", "kind_of_order_is_decided_in_this_method": true, "net_moment_μB_per_formula_unit": 7.28, "formation_energy_with_spin_orbit_eV_per_atom": 0.108, "band_gap_with_spin_orbit_eV": 0.0, "states_at_fermi_level_with_spin_orbit_per_eV_per_atom": 0.98, "dimensions_of_bonding": 3, "is_polar": false, "nearest_neighbours_Å": {"Fe–Fe": 2.35, "W–Fe": 2.72, "V–Fe": 2.75}, "neighbours": {"V": "12 Fe (6 at 2.75 and 6 at 2.81 Å), 1 W at 2.93 Å and 3 V at 2.97 Å", "W": "12 Fe (3 at 2.72, 3 at 2.79 and 6 at 2.86 Å), 3 W at 2.87 Å and 1 V at 2.93 Å", "Fe1": "6 Fe at 2.37 Å and 6 V at 2.81 Å [icosahedron]", "Fe2": "6 Fe at 2.41 Å and 6 W at 2.79 Å [icosahedron]", "Fe3": "6 Fe at 2.35 to 2.42 Å, 3 W (1 at 2.72 and 2 at 2.86 Å) and 3 V (2 at 2.75 and 1 at 2.81 Å) [icosahedron]"}, "lowest_mixture_of_other_formulas": [{"formula": "VFe7", "space_group": "I4/mmm", "share_of_atoms": 0.619, "formation_energy_eV_per_atom": -0.08, "structure_is_from": "our own calculations"}, {"formula": "V2W7", "space_group": "P-3m1", "share_of_atoms": 0.214, "formation_energy_eV_per_atom": -0.087, "structure_is_by_analogy": true}, {"formula": "VFe3", "space_group": "Immm", "share_of_atoms": 0.167, "formation_energy_eV_per_atom": -0.115, "structure_is_from": "our own calculations"}], "energy_above_that_mixture_meV_per_atom": 192}, "structure": {"cell": {"a": 4.776, "c": 7.755}, "sites": [["V", "2d", "1/3", "2/3", 0.0708], ["W", "2d", "1/3", "2/3", 0.4492], ["Fe", "1a", 0, 0, 0], ["Fe", "1b", 0, 0, 0.5], ["Fe", "6i", 0.1691, 0.8309, 0.7529]], "relaxed_in": "r²SCAN", "before_relaxation": {"source": "a guess, made by putting other elements into another crystal's structure, and relaxing or resizing it with learned potentials", "space_group": "P-3m1", "cell": {"a": 4.751, "c": 7.866}, "sites": [["V", "2d", "1/3", "2/3", 0.0772], ["W", "2d", "1/3", "2/3", 0.4517], ["Fe", "1a", 0, 0, 0], ["Fe", "1b", 0, 0, 0.5], ["Fe", "6i", 0.1696, 0.8304, 0.7529]]}}, "notes_on_the_results": {"notes": ["DFT reaches this structure both by itself and after a learned potential has taken the relaxation's first steps. No distortion of lower symmetry was looked for, except any that an order of spins or orbitals brings, so the crystal may be unstable against one.", "The relaxed crystal is itself among the listed phases, one built by analogy with a form of TaWFe₄."]}, "run_times": {"relaxation_and_ground_state": ["The learned potential PET-OMat, first guess at the structure, which DFT may not use (12 atoms): 9 s on 4 vCPUs (AMD EPYC).", "r²SCAN single point, 28 runs (12 atoms): from 14 s (75 k-points, spin-polarised) to 71 s (320 k-points, spin-polarised, light settings) on 4 vCPUs (Intel Xeon), summing to 18 min.", "r²SCAN single point, 64 runs (spin-polarised): from 8 s to 2.5 min (both of those: 12 atoms, 320 k-points, light settings) on 16 vCPUs, summing to 42 min.", "r²SCAN relaxation, 4 runs (12 atoms, spin-polarised): from 12 s to 19 s (both of those: 288 k-points, 7 steps) on 16 vCPUs, summing to 62 s.", "r²SCAN single point (12 atoms, 75 k-points, spin-polarised): 3.6 min on 4 vCPUs (Intel Xeon).", "r²SCAN single point (12 atoms, 320 k-points, spin-polarised, light settings): 11 min on 16 vCPUs (Intel Xeon).", "r²SCAN single point with band energies (12 atoms, 756 k-points, bands at 190 k-points, spin-polarised): 29 s on 16 vCPUs (AMD EPYC).", "r²SCAN single point with density of states (12 atoms, 144 k-points, 1,152-point k-mesh for the density of states, spin-polarised): 11 s on 16 vCPUs (AMD EPYC).", "r²SCAN+SOC single point with density of states (12 atoms, 144 k-points, 1,152-point k-mesh for the density of states): 61 s on 16 vCPUs (Intel Xeon).", "Together these used 16 vCPU-hours."]}}